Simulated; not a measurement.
{"material": "4 layers of GaSe, stacked as AbbA BccB CaaC AbbA", "series": ["4 layers of GaSe: the stacking changes", "GaSe in rhombohedral (ABC) stacking: the number of layers changes"], "method": "Plane-wave PAW DFT in VASP, with static nuclei and a dipole correction, for a free-standing stack. It's relaxed in r²SCAN+rVV10 at 480 eV and 12×12 k-points, and again in each of rev-vdW-DF2, optB86b-vdW and LDA, on that method's own lattice. The lattice is the lone layer's. HSE06-D3(BJ) gives single points on the r²SCAN+rVV10 structures, at 350 eV and 6×6 k-points. Levels are generalised Kohn–Sham ones, on the mesh and the lines of symmetry, or for HSE06 on its mesh and at the main method's edges and valleys. Spin–orbit coupling is left out unless it's named, and starts with spin were tried in r²SCAN+rVV10. Each layer's type of structure is assumed, and it may never have been made in that form. The stacking is chosen, and keeps its threefold symmetry. It needn't be the lowest. The FFT grids are set by hand, so that compared runs share them, and VASP warns wherever one is under its accurate size.", "definitions": "A stacking's letters are its planes' sites from the bottom, with capitals for the anions and a space between layers. Two layers are parallel if the sites run the same way from the first plane of each to its second. The binding energy is against the layers alone on the same lattice, per area of one interface, and a spacing is between the facing planes of atoms. The potential's step is the electrostatic potential in the vacuum above less that below, and so is positive where the dipole points up. An electron's vacuum level is that much higher below than above. The polarisation is the dipole per area, which is ε₀ times the step. The moved electrons are those that cross the middle of a gap as the layers are put together.", "known_errors": ["Against measurements, r²SCAN+rVV10's mean absolute error, as a share of their mean, is 16% for the steps of BN's and four dichalcogenides' parallel stacks of 2 to 6 layers (chiefly Wang et al., arXiv:2108.07659, and Cao et al., arXiv:2407.20303; 14 values, mostly too low; 18% in changes between like cases, with 13 of 16 the right way; mark met); 0.3% for hexagonal layers' lattice constants, against their bulk crystals' (11 values, mostly too high; 2.2% in changes between like cases, with 53 of 53 the right way; mark met); 1.6% for the distances between layers' middles, against their bulk crystals' (13 values, mostly too high; 3.4% in changes between like cases, with 67 of 67 the right way; mark met). The marks are our own, and were set beforehand.", "r²SCAN+rVV10's steps are 10% off measured ones in bilayers and 20% in thicker stacks, for BN and dichalcogenides. It puts MoS₂'s above those of WS₂, MoSe₂ and WSe₂, where the one study of all four puts it lowest.", "The LDA has no long-range dispersion. Its binding energies in an early sample of bilayers differ from r²SCAN+rVV10's by 34% (144 cases, mostly below, and 50% at worst).", "Band edges and gaps weren't checked against measurements. These methods' gaps, HSE06's included, are usually under a free layer's quasiparticle gap."], "layers": [{"layer": "GaSe", "structure": "of GaSe's type", "r²SCAN+rVV10": {"own_lattice_constant_A": 3.751, "strain_percent": 0.0, "size_of_its_own_step_V": 0.0}}], "each_layer_against_the_one_below": ["parallel", "parallel", "parallel"], "lattice_constant_A": {"r²SCAN+rVV10": 3.751, "rev-vdW-DF2": 3.783, "optB86b-vdW": 3.773, "LDA": 3.706}, "binding_energy_meV_per_A2": {"r²SCAN+rVV10": 15.01, "LDA": 8.88}, "spacings_from_the_bottom_A": {"r²SCAN+rVV10": [3.306, 3.3, 3.306], "rev-vdW-DF2": [3.212, 3.209, 3.212], "optB86b-vdW": [3.213, 3.209, 3.212], "LDA": [3.098, 3.097, 3.098]}, "potential's_step_mV": {"r²SCAN+rVV10": -52.9, "rev-vdW-DF2": -71.7, "optB86b-vdW": -70.6, "LDA": -91.0, "HSE06-D3(BJ)": -46.5}, "methods_agree_on_its_sign": "yes", "polarisation_pC_per_m": {"r²SCAN+rVV10": -0.468, "rev-vdW-DF2": -0.635, "optB86b-vdW": -0.625, "LDA": -0.806, "HSE06-D3(BJ)": -0.412}, "rise_of_the_mean_potential_at_the_atoms_from_each_layer_to_the_next_mV": {"r²SCAN+rVV10": [-10.7, -17.7, -25.1], "rev-vdW-DF2": [-12.1, -23.7, -36.6], "rev-vdW-DF2 with spin–orbit coupling": [-12.1, -23.7, -36.6], "optB86b-vdW": [-12.6, -23.4, -35.0], "LDA": [-21.2, -30.2, -41.1], "HSE06": [-7.4, -15.6, -23.8]}, "electrons_moved_up_across_each_gap_1e12_per_cm2": {"r²SCAN+rVV10": [0.59, 0.66, 0.72]}, "gap_eV": {"r²SCAN+rVV10": 1.706, "rev-vdW-DF2": 1.02, "rev-vdW-DF2 with spin–orbit coupling": 1.0, "optB86b-vdW": 1.107, "LDA": 1.187, "HSE06": 2.119}, "valence_and_conduction_edges_against_the_vacuum_above_eV": {"r²SCAN+rVV10": [-5.514, -3.808], "rev-vdW-DF2": [-5.459, -4.439], "rev-vdW-DF2 with spin–orbit coupling": [-5.435, -4.434], "optB86b-vdW": [-5.427, -4.32], "LDA": [-5.367, -4.18], "HSE06": [-5.746, -3.627]}, "their_places": {"r²SCAN+rVV10": ["0.07 of the way from Γ to K, with 13%, 34%, 37% and 16% on the layers from the bottom", "Γ, with 22%, 33%, 29% and 16% on the layers from the bottom"], "rev-vdW-DF2 with spin–orbit coupling": ["0.11 of the way from Γ to K, with 13%, 33%, 37% and 17% on the layers from the bottom", "Γ, with 24%, 30%, 27% and 19% on the layers from the bottom"], "HSE06": ["0.08 of the way from Γ to M, with 13%, 35%, 38% and 15% on the layers from the bottom", "Γ, with 22%, 33%, 29% and 16% on the layers from the bottom"]}, "r²SCAN+rVV10_structure": {"cell_A": [[3.2484, -1.8754, 0.0], [3.2484, 1.8754, 0.0], [0.0, 0.0, 43.0]], "fractional_positions": {"Se": "0.0000 0.0000 0.1635; 0.0000 0.0000 0.2741; 0.3333 0.3333 0.3510; 0.3333 0.3333 0.4616; 0.6667 0.6667 0.5384; 0.6667 0.6667 0.6490; 0.0000 0.0000 0.7259; 0.0000 0.0000 0.8365", "Ga": "0.3333 0.3333 0.1905; 0.3333 0.3333 0.2471; 0.6667 0.6667 0.3780; 0.6667 0.6667 0.4346; 0.0000 0.0000 0.5654; 0.0000 0.0000 0.6220; 0.3333 0.3333 0.7529; 0.3333 0.3333 0.8095"}}, "run_times": ["r²SCAN+rVV10 relaxation in VASP, 2 runs (4 atoms): 342 to 407 s each on 8 vCPUs (AMD EPYC).", "r²SCAN+rVV10 relaxation in VASP (16 atoms): 1,831 s on 32 vCPUs (AMD EPYC).", "r²SCAN+rVV10 relaxation in VASP (4 atoms): 218 s on 16 vCPUs (AMD EPYC).", "r²SCAN+rVV10 single point and bands in VASP (16 atoms): 793 s on 32 vCPUs (AMD EPYC).", "rev-vdW-DF2 relaxation in VASP, 2 runs (4 atoms): 113 to 240 s each on 8 vCPUs (Intel Xeon).", "rev-vdW-DF2 relaxation in VASP (16 atoms): 1,451 s on 16 vCPUs (Intel Xeon).", "rev-vdW-DF2 single point and bands in VASP (16 atoms): 417 s on 32 vCPUs (AMD EPYC).", "rev-vdW-DF2 single point and bands with spin–orbit coupling in VASP (16 atoms): 2,723 s on 32 vCPUs (AMD EPYC).", "optB86b-vdW relaxation in VASP, 2 runs (4 atoms): 100 to 213 s each on 8 vCPUs (AMD EPYC, Intel Xeon).", "optB86b-vdW relaxation in VASP (16 atoms): 895 s on 16 vCPUs (Intel Xeon).", "optB86b-vdW single point and bands in VASP (16 atoms): 400 s on 32 vCPUs (AMD EPYC).", "LDA relaxation in VASP, 2 runs (4 atoms): 64 to 106 s each on 8 vCPUs (AMD EPYC, Intel Xeon).", "LDA relaxation in VASP (16 atoms): 2,830 s on 16 vCPUs (AMD EPYC).", "LDA single point and bands in VASP (16 atoms): 313 s on 32 vCPUs (Intel Xeon).", "r²SCAN+rVV10 single points with spin in VASP (16 atoms): 2,001 s on 32 vCPUs (AMD EPYC).", "r²SCAN+rVV10 single points of the layers, together and alone, in VASP (16 atoms): 841 s on 32 vCPUs (AMD EPYC).", "HSE06-D3(BJ) single point in VASP (16 atoms): 2,401 s on 32 vCPUs (Intel Xeon)."]}